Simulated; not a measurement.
{"formula": "NbFe6Al6", "space_group": "Immm", "property": "a calculation that gave no result", "of": {"calculation": "magnetocrystalline anisotropy", "settings": {"functional": "r2SCAN", "self-consistent": false}}, "method": {"name": "magnetocrystalline anisotropy, for the crystal as relaxed in r²SCAN", "program": "dft"}, "notes": ["The remaining notes are on the crystal's structure and ground state.", "r²SCAN puts the magnetic metals Cr, Fe and Co too low in energy beside many of their compounds, so one that has been made can seem unstable, most of all where that element is among its competing phases.", "r²SCAN can give a metal moments that are too large, or that the real one lacks, and can choose the wrong order."], "caution": "The crystal's structure or ground state is in some doubt; see the notes after the results.", "structure": {"cell": {"a": 4.904, "b": 8.433, "c": 8.436}, "sites": [["Nb", "2a", 0, 0, 0], ["Fe", "4h", 0, 0.257, 0.5], ["Fe", "8k", 0.25, 0.25, 0.25], ["Al", "4g", 0, 0.3304, 0], ["Al", "4i", 0, 0, 0.3396], ["Al", "4j", 0.5, 0, 0.1757]], "relaxed_in": "r²SCAN", "starting_structure": "a calculated one from the Alexandria database"}, "ground_state": {"method": "r²SCAN", "program": "dft", "energy_above_hull_meV_per_atom": 33, "magnetic_order": "ferromagnetic", "kind_of_order_is_decided_in_this_method": false}, "notes_on_the_results": {"notes": ["The anisotropy is not settled, since the spins' response to spin–orbit coupling comes out unstable. An unstable response may be the method's fault, or the calculated collinear order may be no minimum.", "The remaining notes are on the crystal's structure and ground state.", "The magnetic order is undecided, since the lowest states are too close to rank with confidence."]}, "run_times": {"this_calculation": ["r²SCAN single point with force-theorem magnetic anisotropy, stopped by an error, 3 runs (13 atoms, 360 k-points, spin-polarised): 32 s to 2.5 min each on 16 vCPUs (AMD EPYC), summing to 3.9 min."]}}